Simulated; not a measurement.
{"formula": "NaMgMnBr5", "space_group": "C2/c", "property": "relaxed structure and formation energy", "method": {"name": "r²SCAN+U+rVV10 (U = 1.7 eV on Mn)", "program": "dft", "known_error": "On oxides and halides with a U in our tests, it missed measured formation enthalpies by 0.03 eV per atom and volumes by 2% on average. Its competing phases and elements may have used any of our builds. Put on one zero, their energies agreed within 0.13 meV per atom in nine of ten, but about one magnetic run in fifty ended in another state."}, "notes": ["A learned potential took the relaxation's first steps, and DFT finished it. No distortion of lower symmetry was looked for, except any that an order of spins or orbitals brings, so the crystal may be unstable against one.", "The hull is built from a list of measured and predicted phases of these elements, in the same method. Most of those were relaxed by a learned potential and then loosely by DFT, which in a few left the potential's cell as it was.", "The energies of the metals with a U, and of O₂, F₂ and Cl₂, each have a shift that is fitted to measured formation enthalpies.", "A label such as Br1 counts that element's sites, in the structure's order.", "The formation energy is relative to bcc Na, hcp Mg, Mn's fitted energy and solid Br₂.", "Our list of phases has no other structure of this formula, so none was compared.", "Its gap is called direct or indirect in the zone of the magnetic cell, which is twice as large as the crystal's primitive cell and folds its bands.", "In our tests on five chlorides and bromides, the gap in r²SCAN with a U was up to 1.5 eV too narrow.", "r²SCAN+U+rVV10 can choose the wrong magnetic order, or give one to a crystal that really has none."], "values": {"formation_energy_eV_per_atom": -1.477, "energy_above_hull_meV_per_atom": 86, "band_gap_eV": 4.13, "gap_is_direct": true, "least_direct_gap_eV": 4.13, "density_g_per_cm3": 3.6, "volume_Å3_per_atom": 28.94, "magnetic_order": "antiferromagnetic", "kind_of_order_is_decided_in_this_method": true, "net_moment_μB_per_formula_unit": 0.0, "dimensions_of_bonding": 3, "is_polar": false, "nearest_neighbours_Å": {"Mn–Br": 2.49, "Mg–Br": 2.64, "Na–Br": 2.92}, "neighbours": {"Na": "5 Br (2 at 2.92, 1 at 3.07 and 2 at 3.27 Å) [4 more Br at 3.83 to 3.88 Å]", "Mg": "6 Br (2 at 2.64, 2 at 2.67 and 2 at 2.73 Å) [MgBr₆ octahedron, angles 84 to 96°]", "Mn": "4 Br (2 at 2.49 and 2 at 2.51 Å) [MnBr₄ tetrahedron, angles 103 to 116°]", "Br1": "2 Mg at 2.64 Å (132° apart) and 1 Na at 3.07 Å", "Br2": "1 Mn at 2.49 Å, 1 Mg at 2.67 Å and 1 Na at 2.92 Å", "Br3": "1 Mn at 2.51 Å, 1 Mg at 2.73 Å and 1 Na at 3.27 Å"}, "lowest_mixture_of_other_formulas": [{"formula": "MgBr2", "space_group": "P-3m1", "share_of_atoms": 0.375, "formation_energy_eV_per_atom": -1.71, "structure_is_from": "the Materials Project"}, {"formula": "MnBr2", "space_group": "P-3m1", "share_of_atoms": 0.375, "formation_energy_eV_per_atom": -1.259, "structure_is_from": "the Materials Project"}, {"formula": "NaBr", "space_group": "Fm-3m", "share_of_atoms": 0.25, "formation_energy_eV_per_atom": -1.8, "structure_is_from": "the Materials Project"}], "energy_above_that_mixture_meV_per_atom": 86}, "structure": {"cell": {"a": 8.69, "b": 11.89, "c": 9.661, "beta": 111.91}, "sites": [["Na", "4e", 0, 0.3479, 0.25], ["Mg", "4a", 0, 0, 0], ["Mn", "4e", 0, 0.686, 0.25], ["Br", "4e", 0, 0.0901, 0.25], ["Br", "8f", 0.1427, 0.193, 0.6242], ["Br", "8f", 0.1835, 0.4367, 0.9566]], "relaxed_in": "r²SCAN+U+rVV10 (U = 1.7 eV on Mn)", "before_relaxation": {"source": "a calculated one from the Alexandria database", "space_group": "C2/c", "cell": {"a": 8.953, "b": 12.017, "c": 9.924, "beta": 113.3}, "sites": [["Na", "4e", 0, 0.3403, 0.25], ["Mg", "4a", 0, 0, 0], ["Mn", "4e", 0, 0.685, 0.25], ["Br", "4e", 0, 0.0863, 0.25], ["Br", "8f", 0.1321, 0.1976, 0.6211], ["Br", "8f", 0.1833, 0.4429, 0.9436]]}}, "notes_on_the_results": {"notes": ["Through its 5 Br, Na shares edges with 2 Mg and 1 Mn, and corners with 2 Mg and 2 Mn. Through its 6 Br, Mg shares edges with 2 Na, and corners with 2 Na, 2 Mg (Mg–Br–Mg 132°) and 4 Mn. Through its 4 Br, Mn shares an edge with 1 Na, and corners with 2 Na and 4 Mg.", "Occupations of the d shells' natural orbitals, out of 1 for each spin, with U = 1.7 eV on Mn: Mn, majority 1.00 × 4, 0.99 and minority 0.08, 0.07 × 2, 0.04, 0.03."]}, "run_times": {"relaxation_and_ground_state": ["The learned potential PET-OMat, first guess at the structure, which DFT may not use (16 atoms): 7 s on 4 vCPUs (AMD EPYC).", "r²SCAN+U+rVV10 single point, 12 runs (spin-polarised): from 9 s (16 atoms, 3×3×3 k-mesh) to 44 s (32 atoms, 48 k-points) on 16 vCPUs (Intel Xeon), summing to 3.3 min.", "r²SCAN+U+rVV10 single point, 6 runs (16 atoms, spin-polarised, light settings): from 19 s to 25 s (both of those: 16 k-points) on 4 vCPUs (Intel Xeon), summing to 2.1 min.", "r²SCAN+U+rVV10 relaxation (16 atoms, 3×3×3 k-mesh, spin-polarised, 6 steps): 30 s on 16 vCPUs (Intel Xeon).", "r²SCAN+U+rVV10 single point with band energies, 2 runs (32 atoms, 48 k-points, spin-polarised): 49 s (bands at 20 k-points) and 2.4 min (bands at 55 k-points) on 16 vCPUs (Intel Xeon).", "Together these used 2.0 vCPU-hours."]}}